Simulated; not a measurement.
{"formula": "KTl2VSe4", "space_group": "I-42m", "property": "spin–orbit splittings at the band edges", "method": {"name": "r²SCAN with spin–orbit coupling", "program": "dft", "known_error": "In our tests on 11 semiconductors with no atom heavier than tellurium, r²SCAN's split-off energies were typically 5% under the measured ones (in Carrier and Wei, arXiv:cond-mat/0403409), while its gaps are usually too narrow, and its spin splittings have had only one test against measurement (Sakano et al., arXiv:1205.3005)."}, "notes": ["The bands, and so the gap, were made self-consistent with spin–orbit coupling, with no atom moved.", "Coordinates of k are in the reciprocal axes of the conventional cell.", "The remaining notes are on the crystal's structure and ground state.", "The gap in r²SCAN+rVV10 is typically 20 to 30% too narrow, by our tests."], "structure": {"cell": {"a": 7.705, "c": 7.847}, "sites": [["K", "2a", 0, 0, 0], ["Tl", "4c", 0, 0.5, 0], ["V", "2b", 0, 0, 0.5], ["Se", "8i", 0.1749, 0.1749, 0.3395]], "relaxed_in": "r²SCAN+rVV10", "starting_structure": "a calculated one from the Open Quantum Materials Database"}, "values": {"r²SCAN_gap_without_the_coupling_eV": 1.65, "r²SCAN_gap_with_the_coupling_eV": 1.61, "valence_top_at": "near k = (0.49, 0.49, 0)", "conduction_bottom_at": "near k = (0.54, 0.46, 0)", "valence_spin_splitting_meV": 8, "valence_spin_splitting_coefficient_α_eV_Å": 0.34, "conduction_spin_splitting_meV": 18, "conduction_spin_splitting_coefficient_α_eV_Å": 0.19}, "ground_state": {"method": "r²SCAN+rVV10", "program": "dft", "energy_above_hull_meV_per_atom": 4, "magnetic_order": "none"}, "notes_on_the_results": {"notes": ["Without the coupling, neither edge is a threefold level that lies clear of the other bands, so no split-off energy is given.", "Spins at the valence edge: the band's two branches lie 8.2 meV apart. The edge lies 0.012 Å⁻¹ from the zone-boundary point k = (0.5, 0.5, 0), where time reversal makes them meet, and 2.1 meV higher than the band there. Near that point they part by 2αk, with a linear coefficient α of 0.34 eV Å along [1 1 0] and next to nothing across it. The spins keep mostly to one axis, along [1 −1 0]. Their component along it makes up 100% of their squared length, with each direction of k weighted by its splitting squared. The points that are equivalent to it, or nearly, have other axes, and over them all the share is 50%. Rashba's pattern makes up 46% of the spins' squared length, with the same weights.", "Spins at the conduction edge: the band's two branches lie 18 meV apart. The edge lies 0.048 Å⁻¹ from the zone-boundary point k = (0.5, 0.5, 0), where time reversal makes them meet, and 5.1 meV lower than the band there. Near that point they part by 2αk, with a linear coefficient α of 0.19 eV Å along [1 −1 0], 0.14 along [1 1 0], and next to nothing at right angles to both. The spins turn the opposite way to k as k goes round the point, in Dresselhaus's pattern. Their component along any one axis makes up at most 66% of their squared length, with each direction of k weighted by its splitting squared. The points that are equivalent to it, or nearly, have other axes, and over them all the share is 50%. Rashba's pattern makes up 3% of the spins' squared length, with the same weights."]}, "run_times": {"this_property": ["r²SCAN single point, 2 runs (8 atoms): 6 s (45 k-points) and 16 s (192 k-points) on 4 vCPUs (Intel Xeon).", "r²SCAN single point with band energies, 2 runs (8 atoms, 45 k-points): 8 s (bands at 4 k-points) and 9 s (bands at 34 k-points) on 4 vCPUs.", "r²SCAN+SOC single point with band energies (8 atoms, 45 k-points, with a search for the band edges over many further k-points): 16 s on 16 vCPUs (AMD EPYC).", "Together these used 6.9 vCPU-minutes."]}}